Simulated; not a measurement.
{"material": "amorphous SiO₂/largely crystalline HfO₂ with an oxide layer of 75% Na and 25% Li", "family": "dipole layers between amorphous silica and largely crystalline hafnia", "design": {"dopant": "Li", "codopant": "Na", "share": 75}, "added_cations_1e14_per_cm2": {"Li": 1.81, "Na": 5.44}, "method": "Learned potentials made this structure. NEP89 quenched the two films, and PET-MAD relaxed them, and then, with every mass set to 25 u, melted the middle of the stack at 5000 K, held it at 3200 K for 4.5 ps, cooled it to 1400 K in 9 ps and then to 100 K, and relaxed it. r²SCAN at 500 eV (PAW, Γ point, dipole correction) then relaxed it for up to 12 steps, towards 0.12 eV/Å. Atoms tagged 0 stayed where the potentials put them, and those tagged 2 moved as one body. The undoped stacks' and crystalline oxides' values were calculated beforehand in the DFT code, with the same PAW files. A threshold shift is the vacuum step of a blank, which is the same stack with a layer of HfO₂, less this stack's.", "check_against_measurements": "This method missed its check: for six elements, differences between mean shifts were 0.32 V off, where 0.25 was allowed and predicting no change gives 0.44. That supports a large change's direction, and not its size. The other quantities are unchecked. No measured shift was compared for Li. No measured shift was compared for Na.", "limits": "There is no silicon channel, gate metal or fixed charge, and the layer was put at the interface by hand. The potentials have no explicit long-range electrostatics. PET-MAD's energies favour large dipoles more than r²SCAN's do, so it probably exaggerates differences between layers. The slab's free faces can set its gap. The melt's height is fixed by an assumed volume for each oxide, which the added thickness mostly repeats.", "note": "This is one small glass. Its step scatters from glass to glass by 0.6 to 1.2 V, depending on the layer, so only the mean of many is a prediction. A state's shares are as the DFT code divides it among the atoms, and another division would give other shares.", "zero_of_the_shifts": "The blank only adds HfO₂ to HfO₂, which should shift nothing, yet its vacuum step lies 0.26 ± 0.05 V from that of the stack with no layer, for an unknown cause. So the zero of these shifts is unsure by about that much, and those from the blank were mostly more negative than the measured ones.", "threshold_shift_of_all_cells_V": {"mean": -1.454, "standard_error": 0.088, "cells": 125, "mean_from_the_stack_with_no_layer": -1.189}, "r2SCAN": {"vacuum_step_hafnia_less_silica_eV": -0.889, "slab_gap_eV": 3.442, "highest_filled_state_shares": {"Si": 0.04, "O": 0.94, "Hf": 0.01, "Na": 0.01, "Li": 0.0}, "lowest_empty_state_shares": {"Si": 0.0, "O": 0.4, "Hf": 0.6, "Na": 0.0, "Li": 0.0}, "threshold_shift_V": -0.727, "largest_force_left_eV_per_angstrom": 0.084, "dopants": {"Li": {"effective_coordination_number": 2.85, "oxygen_bond_angstrom": 1.966, "share_of_its_oxygens_on_Si": 0.71, "share_of_its_oxygens_on_Hf": 0.29}, "Na": {"effective_coordination_number": 4.03, "oxygen_bond_angstrom": 2.338, "share_of_its_oxygens_on_Si": 0.79, "share_of_its_oxygens_on_Hf": 0.42}}, "Si_O_Si_bridges": 43, "oxygens_on_one_Si": 10, "O_O_bonds": 0}, "structure_from_the_learned_potentials": {"cell_angstrom": [10.5, 10.5, 28.0], "elements": "Si O Si O O O O O O Si O O O O Si Si O Si O Si O O O O Si O Si Si O O Si O O Si Si Si O O O Si O Si O O O Si Si Si Si O O O O O O O O O O O Si Si O O Si O O Si O O O O Hf O O O O O O O O O O O Hf Hf Hf O Hf O O O O O Hf Hf O O Hf O Hf O O O Hf O O O O Hf Hf O O Hf O O O O Hf Hf O O Hf Hf O O Hf O O Hf O O O Hf Hf O O O Hf O Hf O Hf O Na Na Na O Li O Li O Na Na Na O", "tags": "111010101100101011100001100001100000100110101101111001101110001000011100111121222112111212221112212122221211222122212111211211122111122112212222111111111111", "positions_angstrom": [[4.104, 9.862, 11.82], [10.491, 0.979, 10.549], [9.57, 9.476, 14.277], [9.895, 1.526, 6.29], [7.634, 3.319, 10.18], [2.95, 8.216, 5.568], [3.45, 9.225, 13.091], [3.954, 6.67, 8.992], [9.093, 2.525, 12.176], [10.166, 1.247, 12.193], [7.539, 0.433, 5.521], [5.524, 9.154, 5.492], [1.481, 7.137, 11.843], [8.316, 4.594, 7.933], [6.806, 8.85, 10.866], [4.426, 3.384, 8.815], [3.154, 3.338, 12.892], [7.205, 4.456, 9.12], [2.007, 2.562, 10.516], [0.412, 2.685, 6.832], [1.203, 8.597, 7.479], [1.874, 0.763, 8.457], [1.94, 2.366, 6.416], [7.27, 5.877, 9.858], [8.129, 6.161, 11.204], [10.326, 4.081, 6.268], [7.068, 9.426, 5.963], [8.041, 10.284, 8.562], [0.317, 2.795, 8.461], [5.933, 8.11, 9.735], [2.86, 4.332, 14.268], [9.375, 7.399, 7.513], [2.1, 6.208, 7.062], [9.219, 7.242, 5.896], [4.06, 9.236, 6.222], [2.875, 1.327, 7.267], [0.862, 1.688, 13.086], [3.12, 4.274, 8.487], [8.546, 5.795, 5.57], [7.682, 3.295, 11.846], [5.794, 9.642, 11.868], [1.636, 7.568, 6.289], [7.693, 7.69, 11.609], [5.764, 4.244, 8.462], [7.785, 4.945, 12.229], [3.334, 2.52, 11.499], [8.265, 1.59, 6.398], [4.419, 8.228, 9.222], [0.588, 6.846, 10.64], [4.448, 3.138, 10.433], [7.693, 9.994, 10.105], [0.289, 7.352, 5.363], [3.415, 0.221, 6.223], [9.706, 5.937, 10.836], [3.674, 9.077, 10.393], [9.588, 9.929, 8.226], [6.531, 2.622, 12.657], [3.77, 0.962, 11.733], [9.41, 10.431, 12.886], [7.849, 1.303, 7.977], [10.303, 8.498, 8.276], [2.657, 5.803, 8.536], [1.335, 5.857, 9.491], [7.112, 9.356, 7.595], [8.732, 4.411, 6.389], [4.313, 8.902, 7.773], [8.168, 8.371, 5.361], [1.044, 1.7, 9.552], [8.226, 9.926, 15.149], [0.031, 8.13, 9.804], [4.19, 2.051, 7.913], [7.878, 3.098, 5.896], [4.351, 9.859, 17.425], [9.625, 3.394, 16.871], [9.722, 6.037, 16.881], [6.196, 3.486, 16.922], [0.848, 4.254, 22.638], [4.222, 3.204, 18.463], [4.35, 4.255, 22.638], [0.849, 9.504, 22.638], [9.601, 1.845, 20.629], [5.99, 0.767, 16.967], [1.406, 4.129, 15.108], [7.849, 9.502, 22.638], [7.665, 10.063, 17.068], [4.519, 4.718, 17.127], [6.136, 7.323, 18.454], [4.351, 9.503, 22.638], [2.608, 7.234, 18.447], [6.1, 9.82, 20.818], [6.098, 1.847, 20.629], [9.601, 9.82, 20.818], [8.036, 4.813, 15.13], [8.081, 8.438, 18.227], [0.789, 4.696, 16.965], [2.599, 8.353, 22.209], [4.346, 7.063, 22.576], [3.097, 5.836, 13.909], [9.6, 3.103, 22.211], [1.109, 3.215, 18.322], [4.35, 5.688, 21.108], [7.852, 4.254, 22.639], [7.852, 7.062, 22.579], [4.351, 1.813, 22.585], [9.612, 7.149, 18.554], [2.599, 4.572, 20.82], [2.623, 5.733, 17.065], [9.61, 0.485, 17.177], [9.6, 4.567, 20.816], [6.1, 3.103, 22.212], [9.6, 8.352, 22.209], [7.76, 0.686, 18.921], [0.85, 7.061, 22.582], [4.351, 0.441, 21.113], [2.594, 7.099, 20.624], [4.382, 5.96, 18.934], [0.85, 1.812, 22.584], [4.347, 0.668, 19.006], [7.892, 4.646, 17.013], [0.994, 10.027, 17.076], [2.602, 1.85, 20.63], [9.622, 7.918, 14.039], [9.609, 2.047, 18.45], [2.6, 3.105, 22.213], [0.935, 0.691, 18.961], [4.343, 8.441, 18.844], [2.632, 1.956, 18.573], [6.101, 4.571, 20.82], [6.101, 7.096, 20.626], [6.158, 2.137, 18.473], [7.85, 5.968, 18.935], [0.859, 5.937, 18.965], [0.462, 9.845, 15.151], [7.851, 0.438, 21.111], [0.849, 5.69, 21.108], [2.676, 0.766, 16.912], [6.092, 6.014, 16.953], [7.85, 1.812, 22.58], [0.851, 0.44, 21.112], [2.722, 8.706, 16.922], [7.852, 5.687, 21.109], [9.603, 7.096, 20.626], [6.1, 8.353, 22.208], [2.601, 9.824, 20.821], [1.58, 7.646, 13.978], [2.342, 0.492, 14.066], [9.92, 3.293, 14.303], [0.652, 8.431, 18.271], [8.861, 6.442, 14.746], [5.979, 8.765, 16.942], [10.278, 4.574, 9.27], [3.977, 3.858, 15.391], [6.056, 4.061, 14.267], [3.612, 7.0, 12.235], [7.018, 0.565, 13.375], [7.918, 3.171, 18.702]]}, "structure_after_r2SCAN": {"cell_angstrom": [10.5, 10.5, 28.0], "elements": "Si O Si O O O O O O Si O O O O Si Si O Si O Si O O O O Si O Si Si O O Si O O Si Si Si O O O Si O Si O O O Si Si Si Si O O O O O O O O O O O Si Si O O Si O O Si O O O O Hf O O O O O O O O O O O Hf Hf Hf O Hf O O O O O Hf Hf O O Hf O Hf O O O Hf O O O O Hf Hf O O Hf O O O O Hf Hf O O Hf Hf O O Hf O O Hf O O O Hf Hf O O O Hf O Hf O Hf O Na Na Na O Li O Li O Na Na Na O", "tags": "111010101100101011100001100001100000100110101101111001101110001000011100111121222112111212221112212122221211222122212111211211122111122112212222111111111111", "positions_angstrom": [[4.163, 9.815, 11.806], [10.51, 0.944, 10.464], [9.771, 9.252, 14.008], [9.895, 1.526, 6.29], [7.67, 3.276, 10.136], [2.95, 8.216, 5.568], [3.541, 9.184, 13.093], [3.954, 6.67, 8.992], [9.127, 2.413, 12.123], [10.225, 1.155, 12.098], [7.539, 0.433, 5.521], [5.524, 9.154, 5.492], [1.593, 7.114, 11.777], [8.316, 4.594, 7.933], [6.84, 8.808, 10.846], [4.426, 3.384, 8.815], [3.23, 3.264, 12.786], [7.214, 4.434, 9.114], [2.049, 2.539, 10.467], [0.412, 2.685, 6.832], [1.203, 8.597, 7.479], [1.874, 0.763, 8.457], [1.94, 2.366, 6.416], [7.293, 5.846, 9.866], [8.163, 6.119, 11.208], [10.326, 4.081, 6.268], [7.068, 9.426, 5.963], [8.041, 10.284, 8.562], [0.317, 2.795, 8.461], [5.966, 8.082, 9.704], [3.081, 4.287, 14.105], [9.375, 7.399, 7.513], [2.1, 6.208, 7.062], [9.219, 7.242, 5.896], [4.06, 9.236, 6.222], [2.875, 1.327, 7.267], [0.928, 1.614, 12.977], [3.12, 4.274, 8.487], [8.546, 5.795, 5.57], [7.73, 3.209, 11.796], [5.841, 9.605, 11.85], [1.636, 7.568, 6.289], [7.707, 7.646, 11.596], [5.764, 4.244, 8.462], [7.82, 4.865, 12.185], [3.385, 2.447, 11.421], [8.265, 1.59, 6.398], [4.449, 8.212, 9.205], [0.618, 6.841, 10.634], [4.507, 3.088, 10.403], [7.713, 9.97, 10.102], [0.289, 7.352, 5.363], [3.415, 0.221, 6.223], [9.744, 5.921, 10.849], [3.714, 9.033, 10.395], [9.588, 9.929, 8.226], [6.565, 2.535, 12.587], [3.804, 0.898, 11.667], [9.552, 10.269, 12.688], [7.849, 1.303, 7.977], [10.303, 8.498, 8.276], [2.657, 5.803, 8.536], [1.324, 5.844, 9.468], [7.112, 9.356, 7.595], [8.732, 4.411, 6.389], [4.313, 8.902, 7.773], [8.168, 8.371, 5.361], [1.056, 1.703, 9.52], [8.451, 9.691, 14.9], [0.032, 8.12, 9.805], [4.19, 2.051, 7.913], [7.878, 3.098, 5.896], [4.638, 9.658, 17.078], [9.93, 3.236, 16.623], [10.007, 5.891, 16.572], [6.471, 3.304, 16.646], [1.158, 4.052, 22.318], [4.513, 3.0, 18.195], [4.659, 4.052, 22.318], [1.159, 9.301, 22.319], [9.911, 1.642, 20.309], [6.286, 0.582, 16.636], [1.624, 4.08, 14.89], [8.159, 9.3, 22.318], [7.944, 9.872, 16.802], [4.806, 4.537, 16.894], [6.431, 7.132, 18.137], [4.66, 9.3, 22.318], [2.896, 7.074, 18.142], [6.41, 9.618, 20.499], [6.408, 1.644, 20.309], [9.91, 9.617, 20.498], [8.349, 4.582, 14.88], [8.361, 8.246, 17.948], [1.062, 4.551, 16.762], [2.908, 8.15, 21.889], [4.656, 6.86, 22.256], [3.403, 5.774, 13.742], [9.91, 2.901, 21.891], [1.414, 3.008, 18.051], [4.66, 5.485, 20.788], [8.162, 4.051, 22.319], [8.162, 6.859, 22.259], [4.661, 1.61, 22.266], [9.894, 6.977, 18.25], [2.909, 4.369, 20.5], [2.921, 5.567, 16.814], [9.896, 0.312, 16.879], [9.91, 4.365, 20.496], [6.41, 2.9, 21.892], [9.91, 8.149, 21.89], [8.049, 0.482, 18.623], [1.16, 6.859, 22.263], [4.661, 0.238, 20.793], [2.904, 6.896, 20.305], [4.698, 5.779, 18.642], [1.16, 1.61, 22.264], [4.642, 0.454, 18.671], [8.176, 4.442, 16.756], [1.27, 9.833, 16.773], [2.911, 1.648, 20.311], [9.812, 7.704, 13.722], [9.915, 1.858, 18.152], [2.91, 2.902, 21.893], [1.247, 0.474, 18.644], [4.632, 8.251, 18.509], [2.931, 1.747, 18.255], [6.411, 4.368, 20.501], [6.41, 6.893, 20.307], [6.44, 1.933, 18.163], [8.154, 5.765, 18.62], [1.136, 5.743, 18.657], [0.671, 9.593, 14.878], [8.161, 0.235, 20.791], [1.159, 5.487, 20.789], [2.941, 0.582, 16.566], [6.376, 5.831, 16.639], [8.16, 1.609, 22.261], [1.161, 0.238, 20.792], [2.993, 8.515, 16.607], [8.162, 5.484, 20.789], [9.913, 6.893, 20.307], [6.41, 8.15, 21.889], [2.911, 9.621, 20.502], [1.869, 7.6, 13.906], [2.505, 0.546, 13.974], [10.144, 3.186, 14.156], [0.946, 8.24, 17.976], [9.204, 6.209, 14.532], [6.274, 8.572, 16.641], [10.291, 4.569, 9.3], [4.198, 3.718, 15.179], [6.258, 4.137, 14.087], [3.738, 6.961, 12.041], [7.152, 0.503, 13.343], [8.205, 2.953, 18.4]]}, "run_times": ["melt and quench of 2 cells with the learned potential PET-MAD, 64 runs (156 atoms): 2,071 to 7,393 s each on 4 vCPUs (AMD EPYC, Intel Xeon).", "r²SCAN relaxation, 126 runs (156 atoms): 105 to 1,042 s each on 16 vCPUs (AMD EPYC, Intel Xeon).", "HSE06 single point, 4 runs (156 atoms): 309 to 415 s each on 16 vCPUs (AMD EPYC)."]}